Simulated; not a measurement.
{"formula": "Co2Pt2O7", "space_group": "Fd-3m", "property": "plasma frequency and Fermi velocity", "method": {"name": "r²SCAN+U (U = 2.3 eV on Co)", "program": "The DFT code and BoltzTraP2 26.3.1", "known_error": "In our tests on 28 metals, its plasma frequencies missed the measured ones by 13% in the median and were mostly too high, most of all in the magnets Fe and FeSn, at 1.7 and 2.6 times the measured."}, "notes": ["BoltzTraP2 interpolated the bands from 45 irreducible k-points. The sums over the Fermi surface are at 300 K, without spin–orbit coupling. The plasma frequency is Drude's, unscreened. All electrons are taken to have one mean free path λ, which isn't calculated. Correlations that make electrons heavier are left out.", "These figures depend on the U, and this method can leave a real Mott insulator metallic.", "These are the figures of the magnetic order that is given, and can change much with that order.", "The remaining notes are on the crystal's structure and ground state.", "r²SCAN+U can choose the wrong magnetic order, or give one to a crystal that really has none."], "caution": "The crystal's structure or ground state is in some doubt; see the notes after the results.", "values": {"plasma_frequency_eV": 1.63, "rms_fermi_velocity_1e5_m_per_s": 1.68, "resistivity_times_mean_free_path_1e-16_ohm_m2": 35.4, "spin_polarisation_of_current_percent": 100}, "structure": {"origin_choice": 2, "cell": {"a": 9.71}, "sites": [["Co", "16c", 0, 0, 0], ["Pt", "16d", 0.5, 0.5, 0.5], ["O", "8a", 0.125, 0.125, 0.125], ["O", "48f", 0.4022, 0.125, 0.125]], "relaxed_in": "r²SCAN+U (U = 2.3 eV on Co)", "starting_structure": "a calculated one from the Alexandria database"}, "ground_state": {"method": "r²SCAN+U", "program": "dft", "energy_above_hull_meV_per_atom": 97, "magnetic_order": "ferromagnetic"}, "notes_on_the_results": {"notes": ["The mean plasma frequency is 1.63 eV for the majority spin and 0.00 eV for the minority spin, which add in squares. In these sums the two spins have 0.37 and 0.00 states per eV and atom. With one relaxation time, the current's spin polarisation is 100%, in favour of the majority spin.", "The remaining notes are on the crystal's structure and ground state.", "The Co ions lie on a symmetry axis and, by a rough count from the net moment, may have their d level partly filled, and no run started from a Jahn–Teller distortion that alternates from ion to ion. So r²SCAN+U could have missed a gap that needs such a distortion, or an order of the orbitals or charges.", "The crystal comes out as a metal with its U, which suits insulators: a U favours moments, and an order of charges or orbitals that would open a gap can be missed."]}, "run_times": {"this_property": ["r²SCAN+U single point with band energies, 3 runs (22 atoms, 8×8×8 k-mesh, spin-polarised): from 18 s (bands at 20 k-points) to 63 s (bands at 320 k-points) on 16 vCPUs (AMD EPYC), summing to 1.7 min.", "BoltzTraP2, band interpolation and Boltzmann transport, 2 runs (22 atoms, 12 bands): 6 s (20 irreducible k-points) and 6 s (45 irreducible k-points) on 4 vCPUs (AMD EPYC).", "Together these used 27 vCPU-minutes."]}}